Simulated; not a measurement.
{"fragment": "Al(EtCp)Cl2", "formula": "AlC7H9Cl2", "abbreviations": {"EtCp": "ethylcyclopentadienyl, C7H9"}, "face": "RuAl(110)", "about": "Part of a network of reactions for the thermal atomic layer deposition of RuAl on itself. The slab was cut from the crystal at rev-vdW-DF2's lattice (a = 2.993 Å), and is 6.3 Å thick, with its lowest 50% of atoms held and Al and Ru outermost. In rev-vdW-DF2 its surface energy is 42% above that of the lowest face that was tried, (100), at chemical potentials midway between those of the film's equilibria with its two neighbouring solids. In rev-vdW-DF2's tests of this slab with Cl, CO and an adatom, a finer k-mesh than the energies' moved an energy of adsorption by up to 0.007 eV (0.4%), a wider cell (where the site was the same) by 0.01 eV (0.6%), and more held layers by 0.05 eV (2.7%), where the percentages are of those energies' mean size. The clean slab has no moment in rev-vdW-DF2, but r²SCAN+rVV10 has a magnetic state that is 1 meV an atom lower, which isn't used.", "method": "Plane-wave PAW DFT. rev-vdW-DF2 made the structures and vibrations, from starts that learned potentials proposed, and r²SCAN+rVV10, optB88-vdW and RPBE are single points on those structures. optB88-vdW is close kin to rev-vdW-DF2, so their agreement shows little, and RPBE has no dispersion, so it binds large fragments too weakly. A star marks what is adsorbed. Each fragment is alone in its cell on a clean face, where a film that grows is crowded and rough. Energies are electronic, with no zero-point energy unless they say so. The slab is Al56Ru56, with its lowest 56 atoms held, in a cell of 1.77 nm² by 25 Å, with a dipole correction. Its k-mesh is 2×2 shifted for structures and 3×3 shifted for energies, which are extrapolated from a Gaussian smearing of 0.2 eV. Each energy had a search for lower electronic states. rev-vdW-DF2's also tested for a magnet, and the other methods have spin only where it found one. Free molecules and solids were relaxed in rev-vdW-DF2 too, in cells and meshes of their own, and each method has one cutoff for them and the slab. Atoms count as bonded within 1.22 times the sum of their covalent radii plus 0.1 Å, and hollows of different stacking aren't told apart. Wavenumbers are with the slab held still, so by the reduced mass the stretch of a bond to one of its atoms is too low, by up to about half where that atom is much the lighter.", "search": "The learned potential PET-MAD relaxed 112 starts, which were made by docking it at random sites. It then tried 96 changes to the lowest. Another learned potential relaxed 144 more starts. DFT relaxed 4 of the proposed structures.", "known_errors": ["Against 9 binding energies of H, O and small molecules on Ru, Rh and Ir, derived from measurements, the mean absolute error was 0.33 eV (29% of the mean size) in rev-vdW-DF2, 0.49 (43%) in r²SCAN+rVV10, 0.33 (29%) in optB88-vdW and 0.29 (25%) in RPBE. In rev-vdW-DF2, all of them were too strong. RPBE's error is mostly that of NH₃ and two alkanes, which it binds too weakly or not at all. In rev-vdW-DF2, 7 differences between them of over 0.2 eV (0.61 on average) were 25% off, and 100% had the right sign. So rev-vdW-DF2 missed our pass mark (0.2 eV and 25%, with differences under 50% off and 85% right in sign). Trends between faces are barely tested. No measured case had a halogen, a precursor or a large ligand, or was on Mo or a compound.", "In all 26 whole reactions that were checked against tabulated enthalpies (of metal halides, carbonyls and RuO₄), all four methods put the way from the gaseous precursor to the film too far uphill, by a mean 1.6 to 1.9 eV a molecule (47% to 57% of the mean size). Their spread doesn't show this error, and how it's shared among the steps is unknown.", "A random 75 early fragments were searched again, about three times as hard and from another seed. In rev-vdW-DF2 that found a state over 0.1 eV lower (3% of a mean formation energy) in 6 of them, by at most 0.8 eV. The larger ones among them had had about 50 to 65 starts on PET-MAD, where later ones have 112."], "first_starts_that_became_something_else_on_PET-MAD": {"Al(EtCp)Cl* + Cl*": 29, "Al(EtCp)* + 2 Cl*": 17, "Al(cyclo[C(CHCH3)CHCHCHCH])Cl2* + H*": 3, "AlCl* + (EtCp)* + Cl*": 1, "others": 2}, "adsorption_energy_eV": {"reaction": "Al(EtCp)Cl2(g) → Al(EtCp)Cl2*", "rev-vdW-DF2": -3.45, "r²SCAN+rVV10": -3.7, "optB88-vdW": -3.31, "RPBE": -1.14, "range": "2.56 eV, 88% of their mean size (0.39 eV without RPBE)", "signs": "agree"}, "formation_energy_eV": {"reaction": "Al(solid) + 7 CH4(g) + 2 HCl(g) → Al(EtCp)Cl2* + 10.5 H2(g)", "rev-vdW-DF2": 1.27, "r²SCAN+rVV10": 1.75, "optB88-vdW": 1.17, "RPBE": 4.77, "range": "3.60 eV, 161% of their mean size (0.58 eV without RPBE)", "signs": "agree"}, "desorption": {"about": "Whole, by detailed balance with an ideal gas, assuming that every collision sticks with no barrier, on 15 sites a nm². It may react sooner. The adsorbate's atoms vibrate harmonically on a rigid slab, with imaginary modes and those under 50 cm⁻¹ raised to that, which understates the entropy of what is loosely bound.", "°C": [200, 300, 400], "rev-vdW-DF2_zero_point_change_on_adsorbing_eV": -0.08, "free_energy_of_adsorption_at_10_Pa_eV": {"rev-vdW-DF2": [-1.99, -1.68, -1.37], "r²SCAN+rVV10": [-2.24, -1.93, -1.62], "optB88-vdW": [-1.86, -1.54, -1.23], "RPBE": [0.32, 0.63, 0.94]}, "log10_rate_constant_per_s": {"rev-vdW-DF2": [-17.5, -11.0, -6.6], "r²SCAN+rVV10": [-20.1, -13.2, -8.4], "optB88-vdW": [-16.0, -9.8, -5.5], "RPBE": [7.1, 9.3, 10.7], "range": [27.2, 22.5, 19.1], "range_without_RPBE": [4.1, 3.4, 2.9]}}, "in_rev-vdW-DF2": {"bonded": "Al to 1 Al and 2 Ru; C to 1 Ru (×4); Cl to 1 Ru (×2)", "bonds_to_the_slab_Å": {"Al1–Ru(s)": [2.59, 2.63], "Al1–Al(s)": [2.6], "C9–Ru(s)": [2.3], "C10–Ru(s)": [2.25], "C12–Ru(s)": [2.25], "C14–Ru(s)": [2.26], "Cl18–Ru(s)": [2.63], "Cl19–Ru(s)": [2.59]}, "own_bonds_Å": {"C2–C6": 1.52, "C6–C9": 1.52, "C9–C10": 1.44, "C10–C12": 1.49, "C12–C14": 1.43, "Al1–C16": 2.02, "C9–C16": 1.54, "C14–C16": 1.53, "Al1–Cl18": 2.21, "Al1–Cl19": 2.21}, "bader_charge_e": -0.52, "bader_charges_e": {"Al1": 1.99, "C2": 0.03, "C6": 0.06, "C9": -0.11, "C10": -0.17, "C12": -0.17, "C14": -0.13, "C16": -0.62, "Cl18": -0.73, "Cl19": -0.72}, "work_function_eV": {"clean": 4.91, "with_it": 4.54}, "d_band_centre_of_the_bonded_atoms_when_clean_eV": -0.83, "largest_move_of_a_slab_atom_Å": 0.17, "wavenumbers_cm-1": "61 70 92 100 111 130 134 146 154 178 220 231 242 292 305 328 383 410 445 456 548 559 633 721 737 791 799 859 904 933 950 959 993 1012 1038 1042 1086 1150 1175 1240 1268 1303 1307 1322 1358 1366 1418 1423 2646 2780 2865 2931 2972 3021 3049 3061 3076", "poses_and_their_eV_above_it_on_the_structures_mesh": [["Al to 1 Al and 2 Ru; C to 1 Ru (×4); Cl to 1 Ru (×2)", 0.0], ["Al to 1 Al and 2 Ru; C to 1 Ru (×4); Cl to 1 Ru (×2)", 0.04], ["Al to 1 Al and 2 Ru; C to 1 Ru (×4); Cl to 1 Ru (×2)", 0.23]], "structure_Å": "Al1 0.00 0.00 2.05; C2 -5.01 0.71 3.03; H3 -5.48 0.07 3.79; H4 -5.39 0.33 2.05; H5 -5.40 1.74 3.15; C6 -3.50 0.63 3.12; H7 -3.18 -0.41 2.91; H8 -3.22 0.80 4.18; C9 -2.66 1.61 2.31; C10 -3.02 2.99 2.15; H11 -3.96 3.40 2.53; C12 -1.80 3.83 2.14; H13 -1.82 4.85 2.54; C14 -0.66 2.97 2.25; H15 0.27 3.32 2.71; C16 -1.15 1.57 2.60; H17 -1.06 1.49 3.72; Cl18 -0.82 -1.95 2.69; Cl19 2.08 0.39 2.68; Al(s) -0.80 1.19 -0.12; Ru(s) 1.74 0.33 0.11; Ru(s) -0.84 -1.49 0.10; Ru(s) -3.23 2.03 0.12; Ru(s) -0.78 3.75 0.13"}, "notes_on_the_results": {"doubts": ["It has a ring that lies on the slab, and holds its Al by only one carbon, so it's well on the way to splitting."]}, "run_times": ["a search for a fragment's poses with the learned potential PET-MAD (131 atoms): 1,632 s on 16 vCPUs (AMD EPYC).", "relaxations with a learned potential, and not DFT (131 atoms): 17 s on one shared H100.", "rev-vdW-DF2 relaxation of a slab, 5 runs (112 to 131 atoms): 59 to 365 s each on 16 vCPUs (AMD EPYC, Intel Xeon).", "rev-vdW-DF2 single point on a slab, with a search for lower electronic states, 3 runs (112 to 131 atoms): 43 to 1,091 s each on 16 vCPUs (AMD EPYC, Intel Xeon).", "r²SCAN+rVV10 single point on a slab, with a search for lower electronic states, 2 runs (112 to 131 atoms): 177 to 232 s each on 16 vCPUs (AMD EPYC).", "optB88-vdW single point on a slab, with a search for lower electronic states, 2 runs (112 to 131 atoms): 229 to 302 s each on 16 vCPUs (Intel Xeon).", "RPBE single point on a slab, with a search for lower electronic states, 2 runs (112 to 131 atoms): 57 to 69 s each on 16 vCPUs (AMD EPYC).", "rev-vdW-DF2 force constants of an adsorbate by finite differences in the DFT code, 4 runs (131 atoms): 729 to 2,136 s each on 16 vCPUs (AMD EPYC, Intel Xeon)."]}